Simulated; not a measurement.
{"formula": "Pb4Zr2Ta2O13", "space_group": "P1", "property": "electronic permittivity and Born charges", "method": {"name": "HSE06 perturbation theory, with the ions held, on the structure from r²SCAN", "program": "dft", "known_error": "In our tests of HSE06 on 19 crystals without moments, the electronic permittivity was typically 2% from the measured one, and at worst 35% too low."}, "notes": ["The indices and the reflectance, at normal incidence, hold well below the gap and above the vibrations, and the polarisability is by Clausius and Mossotti's relation. A single permittivity is a mean over directions, and the single index and the reflectance follow from the mean electronic permittivity. The principal indices are listed lowest first, and the birefringence is their spread.", "Tensors have x along a and y in the plane of a and b, and a Born tensor is that of the atom at its site's listed position, with a row for each direction of the field. An element's sites are numbered in the structure's order.", "The structure's stability wasn't tested in HSE06.", "The values leave out spin–orbit coupling.", "The remaining notes are on the crystal's structure and ground state.", "The gap in r²SCAN is typically 20 to 30% too narrow, by our tests.", "With spin–orbit coupling a gap in r²SCAN is usually too narrow, so it needn't be nearer the real one than the gap without."], "caution": "The crystal's structure or ground state is in some doubt; see the notes after the results.", "values": {"electronic_permittivity": 5.1, "refractive_index": 2.26, "principal_refractive_indices": [2.245, 2.248, 2.28], "birefringence": 0.034, "reflectance_below_the_gap": 0.149, "electronic_polarisability_Å3_per_formula_unit": 42.9, "electronic_permittivity_tensor": [[5.04, 0, -0.01], [0, 5.1, 0.07], [-0.01, 0.07, 5.15]], "born_charges_e": [{"site": "Pb1", "mean": 3.17, "tensor": [[3.38, -0.22, -0.08], [-0.09, 2.85, -0.27], [-0.01, -0.28, 3.28]]}, {"site": "Pb2", "mean": 3.22, "tensor": [[3.27, 0.34, -0.25], [0.45, 3.09, 0.32], [-0.33, 0.33, 3.3]]}, {"site": "Pb3", "mean": 3.18, "tensor": [[2.78, -0.31, 0.21], [-0.2, 3.34, 0.12], [0.14, 0.12, 3.43]]}, {"site": "Pb4", "mean": 3.17, "tensor": [[3.38, -0.01, 0.22], [-0.04, 3.41, -0.09], [0.08, -0.08, 2.72]]}, {"site": "Zr1", "mean": 5.94, "tensor": [[6.03, -0.03, 0], [-0.01, 5.7, -0.43], [-0.07, -0.01, 6.08]]}, {"site": "Zr2", "mean": 5.95, "tensor": [[6.04, 0.02, 0.01], [0.06, 6.17, 0.16], [-0.01, -0.27, 5.64]]}, {"site": "Ta1", "mean": 7.42, "tensor": [[7.32, 0.42, -0.3], [-0.02, 7.34, 0.39], [0, 0.38, 7.61]]}, {"site": "Ta2", "mean": 7.49, "tensor": [[7.29, -0.47, 0.3], [-0.04, 7.5, 0.24], [0.01, 0.28, 7.68]]}, {"site": "O1", "mean": -3.05, "tensor": [[-2.43, 1.06, -0.09], [1.21, -4.36, -0.64], [-0.15, -0.56, -2.35]]}, {"site": "O2", "mean": -3.06, "tensor": [[-3.02, 0.31, -0.48], [0.23, -2.0, 0.64], [-0.35, 0.78, -4.16]]}, {"site": "O3", "mean": -3.12, "tensor": [[-5.4, -0.36, 0.26], [-0.22, -2.07, 0.28], [0.16, 0.28, -1.89]]}, {"site": "O4", "mean": -2.83, "tensor": [[-2.7, 0.13, -0.07], [-0.04, -2.86, -0.08], [0.07, -0.09, -2.92]]}, {"site": "O5", "mean": -3.08, "tensor": [[-2.48, -0.94, 0.14], [-1.13, -4.32, -0.62], [0.22, -0.56, -2.45]]}, {"site": "O6", "mean": -3.0, "tensor": [[-2.15, 0.45, -0.32], [0.44, -3.18, -0.62], [-0.3, -0.59, -3.65]]}, {"site": "O7", "mean": -3.06, "tensor": [[-2.98, -0.28, 0.51], [-0.25, -2.04, 0.67], [0.36, 0.84, -4.16]]}, {"site": "O8", "mean": -3.09, "tensor": [[-2.52, -0.44, 0.91], [-0.57, -2.18, 0.26], [1.06, 0.19, -4.57]]}, {"site": "O9", "mean": -3.06, "tensor": [[-2.98, -0.58, 0.08], [-0.44, -4.51, -0.02], [0.12, -0.17, -1.7]]}, {"site": "O10", "mean": -3.1, "tensor": [[-5.29, 0.4, -0.27], [0.26, -2.11, 0.25], [-0.17, 0.25, -1.91]]}, {"site": "O11", "mean": -3.05, "tensor": [[-2.43, 0.44, -0.95], [0.55, -2.21, 0.18], [-1.09, 0.11, -4.5]]}, {"site": "O12", "mean": -2.98, "tensor": [[-2.08, -0.49, 0.33], [-0.55, -3.2, -0.71], [0.35, -0.74, -3.66]]}, {"site": "O13", "mean": -3.06, "tensor": [[-3.03, 0.56, -0.13], [0.42, -4.36, -0.04], [-0.09, -0.19, -1.8]]}]}, "structure": {"cell": {"a": 7.605, "b": 7.61, "c": 7.609, "alpha": 90.02, "beta": 119.96, "gamma": 119.99}, "sites": [["Pb", "1a", 0, 0, 0], ["Pb", "1a", -0.0403, 0.48, 0.0283], ["Pb", "1a", 0.4498, 0.5188, -0.0183], ["Pb", "1a", 0.502, 0.5006, 0.5016], ["Zr", "1a", -0.0349, 0.4975, 0.5009], ["Zr", "1a", 0.4647, 0.9978, 0.0011], ["Ta", "1a", -0.0302, 1.0023, 0.4966], ["Ta", "1a", 0.4717, 0.9953, 0.5045], ["O", "1a", 0.0964, 0.3035, 0.5743], ["O", "1a", 0.1915, 0.0538, 0.8155], ["O", "1a", 0.2107, 0.0564, 0.4413], ["O", "1a", 0.2268, 0.3699, 0.1323], ["O", "1a", 0.218, 0.6873, 0.424], ["O", "1a", 0.2295, 0.6672, 0.8309], ["O", "1a", 0.3264, 0.9451, 0.1889], ["O", "1a", 0.6009, 0.0706, 0.8088], ["O", "1a", 0.6888, 0.3074, 0.5497], ["O", "1a", 0.7112, 0.9386, 0.5596], ["O", "1a", 0.7164, 0.9237, 0.195], ["O", "1a", 0.7357, 0.32, 0.1783], ["O", "1a", 0.8217, 0.6832, 0.4454]], "relaxed_in": "r²SCAN", "starting_structure": "a guess, made by putting other elements into another crystal's structure, and relaxing or resizing it with learned potentials"}, "ground_state": {"method": "r²SCAN", "program": "dft", "energy_above_hull_meV_per_atom": 0, "magnetic_order": "none"}, "notes_on_the_results": {"notes": ["The remaining notes are on the crystal's structure and ground state.", "The crystal's relaxation moved far from the starting structure.", "The crystal's structure is within 0.1 Å of space group Cm."]}, "run_times": {"this_property": ["HSE06 single point (21 atoms, 3×3×3 k-mesh): 2.5 min on 16 vCPUs (AMD EPYC).", "HSE06 DFPT permittivity and Born charges with their ground state (21 atoms, 3×3×3 k-mesh): 9.6 min on 16 vCPUs (AMD EPYC).", "Together these used 3.2 vCPU-hours."]}}